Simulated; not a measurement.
{"formula": "Rb2Ni2CoS4", "space_group": "Fmmm", "property": "orbital make-up of the electronic states", "method": {"name": "r²SCAN, with Löwdin's projections of the states", "program": "our DFT code", "known_error": "In our tests on 61 crystals, our DFT code and VASP agreed within 0.05 eV on a centre and 1 point on a share nine times in ten, but another choice of orbitals often changes a share by 10 to 60% of itself, and typically moves a centre by 0.1 eV, or by 0.3 for an early metal's d and 0.7 for a metal's p."}, "notes": ["Our DFT code projects the states on free atoms' orbitals, made orthogonal by Löwdin's method, and our own script averages over energy, so counts and shares are approximate.", "A shell's centre is the mean energy of the middle 80% of its filled states, over all its element's atoms, and its marks are the means around their 10% and 90% points. Its count includes its share of the bonds, so a formally empty shell has one too.", "Energies are from the valence-band top, and states are counted down to −12 eV, or −17 for Rb 4p and S 3p. A shell may have gaps between its marks, so its centre is a mean and needn't be a level. Weight in a distant band can pull a mark far out, and the centre too.", "The shares of the highest filled and the lowest empty state are means over any states that are degenerate with them. Those within 0.3 eV can differ, since a flatter band nearby can outweigh that state.", "The rest of the states lies in shells that aren't named, such as most elements' outer s, or in no orbital, as between the atoms. Most metals' empty p shells aren't projected on, so their neighbours' counts and shares take in part of that weight.", "These states are calculated without spin–orbit coupling, which would split Rb 4p.", "The remaining notes are on the crystal's structure and ground state.", "r²SCAN's large moments can open a gap in a chalcogenide or pnictide of Fe, Co or Ni that is really a metal, as FeSe is, though a real gap may also be over twice as wide.", "r²SCAN can choose the wrong magnetic order, or give one to a crystal that really has none."], "caution": "The crystal's structure or ground state is in some doubt; see the notes after the results.", "structure": {"cell": {"a": 5.857, "b": 9.853, "c": 13.945}, "sites": [["Rb", "8i", 0, 0, 0.3374], ["Ni", "8e", 0.25, 0.25, 0], ["Co", "4a", 0, 0, 0], ["S", "16m", 0, 0.1687, 0.1038]], "relaxed_in": "r²SCAN", "starting_structure": "a calculated one from the Open Quantum Materials Database"}, "values": {"filled_shells": {"Rb 4p": {"electrons_per_atom": 6.0, "centre_eV": -12.03, "lower_mark_eV": -12.3, "upper_mark_eV": -11.9}, "Ni 3d": {"electrons_per_atom": 8.7, "centre_eV": -2.04, "lower_mark_eV": -4.6, "upper_mark_eV": -0.9}, "Co 3d": {"electrons_per_atom": 7.7, "centre_eV": -2.13, "lower_mark_eV": -4.8, "upper_mark_eV": -0.6}, "S 3p": {"electrons_per_atom": 4.8, "centre_eV": -4.19, "lower_mark_eV": -6.1, "upper_mark_eV": -1.7}}, "shares_within_0.3_eV_of_the_valence_band_top_percent": {"Co 3d": 52, "Ni 3d": 29, "S 3p": 14, "the rest": 5}, "shares_within_0.3_eV_of_the_conduction_band_bottom_percent": {"Co 3d": 31, "S 3p": 30, "Ni 3d": 29, "the rest": 10}, "shares_of_the_highest_filled_state_percent": {"Co 3d": 59, "Ni 3d": 27, "S 3p": 10, "the rest": 4}, "shares_of_the_lowest_empty_state_percent": {"Ni 3d": 41, "S 3p": 34, "Co 3d": 7, "the rest": 18}, "other_spins_edge_below_the_valence_band_top_eV": 0.54, "other_spins_edge_above_the_conduction_band_bottom_eV": 0.11, "top_and_bottom_have_opposite_spins": true}, "ground_state": {"method": "r²SCAN", "program": "our DFT code", "energy_above_hull_meV_per_atom": 24, "magnetic_order": "ferromagnetic", "kind_of_order_is_decided_in_this_method": false}, "notes_on_the_results": {"notes": ["The highest energy at which Rb 4p holds most of the states is −11.75 eV, and the next band begins 5.00 eV above that.", "The remaining notes are on the crystal's structure and ground state.", "The magnetic order is undecided, since the lowest states are too close to rank with confidence."]}, "run_times": {"this_property": ["Our DFT code, r²SCAN single point with density of states (9 atoms, 6×6×6 k-mesh, 12×12×12 k-mesh for the density of states, spin-polarised): 69 s on 16 vCPUs (Intel Xeon)."]}}